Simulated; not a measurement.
{"formula": "Bi2Te3", "space_group": "R-3m", "property": "the electronic and static permittivities, Born charges and optical vibrations at Γ", "method": {"name": "the dielectric response, starting from the crystal as relaxed in r²SCAN+D3", "program": "our DFT code", "run_in": "r²SCAN+D3", "as_run": ["Our DFT code calculated the response to a field and the vibrations at Γ by perturbation theory in r²SCAN+D3, for the relaxed crystal."], "by_quantity": ["birefringence: r²SCAN+D3, of the electrons alone, at long wavelengths; in size", "refractive index: r²SCAN+D3, of the electrons alone, at long wavelengths"], "in_general": "Perturbation theory gives the electronic permittivity and, except in most magnets, the Born charges. Where it can't take the ground state's functional, another stands in. Harmonic vibrations give the ions' part. Against measurements, r²SCAN's electronic permittivity was typically 5% off (HSE06's 2%), at worst 31% high or 66% low, and the top frequency 3%. Across 120 crystals, r²SCAN's static permittivity was typically 4% off below 20, and 21% above. Our DFT code gives the electrons' response and force constants. A repeat uses VASP. Our own scripts take slopes where runs give only forces or Berry phases, impose symmetry and sum rules, find the modes, and apply Gonze and Lee's formulas."}, "notes": ["Our DFT code calculated the response to a field and the vibrations at Γ by perturbation theory in r²SCAN+D3, for the relaxed crystal."], "caution": "Some of these results are doubtful; see the notes after them.", "values": {"electronic_permittivity": 24.08, "static_permittivity": 74.6, "refractive_index": 4.907, "birefringence": 1.01, "lowest_optical_vibration_at_Γ_in_cm⁻¹": 38, "highest_vibration_at_Γ_without_the_longitudinal_shift_in_cm⁻¹": 146, "highest_vibration_at_Γ_with_the_longitudinal_shift_in_cm⁻¹": 146}, "structure": {"cell": {"a": 4.392, "c": 31.475}, "sites": [["Bi", "6c", 0, 0, 0.3982], ["Te", "3a", 0, 0, 0], ["Te", "6c", 0, 0, 0.2142]], "relaxed_in": "r²SCAN+D3", "starting_structure": "a measured one from the Crystallography Open Database"}, "notes_on_the_results": {"notes": ["Electronic permittivity ε∞, with the ions held: 27.25 in the plane of a and b and 17.73 along c, with a mean of 24.08. Well below the gap and above the vibrations, the mean gives a refractive index of 4.907, and the birefringence is 1.010, with the lower index for a field along c. In r²SCAN+D3, whose gaps are usually too narrow, the least direct gap is only 0.72 eV, and spin–orbit coupling is left out, so the index and the figures that follow from it may be far off.", "Born charges in e, as means over directions: Bi +5.94 (principal values +3.03, +7.39 and +7.39), Te1 −5.31 (principal values −5.87, −5.87 and −4.19), Te2 −3.28 (principal values −4.46, −4.46 and −0.93).", "Static permittivity, with the ions free and the cell held: 101 in the plane of a and b and 22.4 along c, with a mean of 74.6. Of the 50.6 that the ions add to the mean, 48.2 comes from the vibration at 64 cm⁻¹ (kinetic energy 56% Te and 44% Bi). The polar vibrations' mean frequency, weighted by what each adds and taken over inverse squares, is 65 cm⁻¹.", "Optical vibrations at Γ, without the longitudinal shift, in cm⁻¹: 38 (×2), 61, 64* (×2), 103* (×2), 110 (×2), 110*, 136*, 146. Those marked * are infrared-active. The lowest one's kinetic energy is 72% Bi and 28% Te, and the highest one's 54% Te and 46% Bi. With the field that a long polar wave brings, the polar vibrations reach 144 cm⁻¹ at most, so the highest frequency is still the 146 of one that isn't polar."], "on_the_method": {"caveats": ["In r²SCAN+D3, whose gaps are usually too narrow, the least direct gap is only 0.72 eV, and spin–orbit coupling is left out, so the index and the figures that follow from it may be far off."]}}, "run_times": {"this_calculation": ["Our DFT code, r²SCAN+D3 DFPT Γ-point phonons, permittivity and Born charges with their ground state (5 atoms, 338 k-points, 4,096-point k-mesh for the field's response in a reduced basis): 12 min on 32 vCPUs (AMD EPYC)."]}}